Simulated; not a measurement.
{"material": "amorphous Si₆₉Al₃₁ oxynitride with 65% N", "nominal_atomic_percent": {"Al": 12.96, "N": 37.83, "O": 20.37, "Si": 28.84}, "how_its_cells_were_made": "The learned potential PET-MAD-S 1.6 cooled 6 melts of about 100 atoms (starting temperature 3700 to 4300 K) at 81 to 94 K/ps, with its pressure corrected to DFT's, to 45% of their starting temperature, and then to 300 K in a few ps. VASP, in r²SCAN+rVV10 without spin, then relaxed each glass's atoms and volume at 0 K. Springs kept the hot anions from pairing. So fast a quench leaves more disorder than a real glass has, and the composition may really crystallise or unmix.", "cell": "Number 5 of 6. One cell's values scatter about the glass's.", "atoms_in_the_cell": {"Al": 13, "N": 37, "O": 20, "Si": 28}, "structure": {"method": "A learned potential's quench, last relaxed in r²SCAN+rVV10 by our DFT code.", "cubic_cell_side_angstrom": 10.264, "positions_angstrom": {"Al": [[4.54, 8.8, 3.9], [6.65, 6.74, 9.82], [1.26, 1.89, 6.96], [5.54, 0.88, 8.61], [7.27, 9.07, 7.56], [9.59, 9.59, 5.47], [6.8, 4.64, 1.88], [2.41, 5.61, 2.78], [1.9, 8.72, 9.66], [7.32, 7.71, 2.32], [9.06, 5.27, 6.1], [5.92, 3.23, 4.84], [1.35, 3.68, 1.55]], "N": [[6.0, 3.64, 0.62], [8.38, 2.88, 9.84], [8.36, 8.88, 1.37], [5.97, 7.47, 3.78], [1.73, 10.08, 0.58], [9.61, 0.09, 3.6], [9.44, 9.01, 7.37], [7.53, 0.55, 8.33], [4.96, 6.93, 7.17], [5.68, 4.22, 6.37], [2.15, 3.78, 3.29], [1.34, 3.71, 6.42], [1.38, 1.9, 8.89], [3.26, 8.18, 5.08], [9.77, 1.13, 6.54], [8.15, 1.36, 1.53], [0.22, 7.7, 9.64], [0.3, 2.17, 1.43], [3.96, 8.98, 2.08], [10.02, 5.06, 4.53], [4.11, 1.6, 9.68], [9.56, 0.22, 9.7], [8.6, 4.28, 2.15], [7.57, 9.11, 5.57], [10.26, 2.46, 4.38], [5.04, 10.23, 4.92], [7.98, 7.88, 9.05], [7.28, 1.8, 4.93], [5.0, 7.54, 9.99], [6.8, 5.31, 8.7], [8.47, 6.93, 3.5], [4.08, 6.16, 2.2], [4.19, 2.51, 4.7], [0.79, 5.49, 1.56], [7.48, 6.32, 6.08], [3.41, 3.77, 8.13], [2.2, 1.02, 3.07]], "O": [[4.81, 1.6, 7.02], [1.68, 6.46, 4.0], [2.45, 6.15, 6.82], [6.91, 6.33, 1.26], [2.47, 0.9, 6.15], [8.6, 3.61, 6.36], [5.51, 9.37, 8.04], [6.23, 0.92, 0.12], [1.44, 5.29, 9.04], [2.46, 7.29, 0.41], [1.51, 8.75, 2.92], [2.65, 3.52, 0.48], [3.01, 8.61, 8.36], [4.14, 5.69, 4.86], [9.82, 6.14, 7.41], [4.46, 2.13, 2.15], [6.02, 4.61, 3.5], [0.51, 8.38, 5.31], [6.98, 9.84, 3.18], [6.1, 2.77, 8.46]], "Si": [[6.7, 0.18, 4.72], [0.76, 1.08, 0.01], [7.44, 7.43, 4.83], [4.87, 3.24, 7.44], [0.93, 3.87, 4.74], [0.47, 1.32, 3.24], [3.99, 1.1, 5.64], [9.18, 0.33, 7.94], [6.94, 3.79, 9.43], [2.87, 2.67, 9.38], [4.03, 7.51, 1.14], [5.06, 6.0, 3.59], [4.53, 8.07, 8.42], [9.41, 5.54, 3.07], [2.1, 4.77, 7.55], [6.24, 5.67, 7.08], [3.67, 6.82, 5.98], [8.87, 2.28, 5.51], [1.14, 6.25, 0.05], [9.08, 8.75, 10.17], [2.45, 9.81, 2.13], [1.71, 8.0, 4.37], [8.39, 10.24, 2.44], [8.9, 2.85, 1.27], [7.87, 1.18, 10.03], [5.12, 2.15, 0.67], [9.48, 7.49, 8.12], [3.3, 2.38, 3.28]]}}, "density": {"method": "The volume that VASP's r²SCAN+rVV10 gave after the learned potential's quench.", "known_error": "It was 4% from the measured density (root mean square) in 45 oxide glasses and dense films.", "g_per_cm3": 3.03}, "thermal_conductivity": {"method": "Calculated by the harmonic theory of Allen and Feldman, in r²SCAN+rVV10 without spin, by our plane-wave PAW DFT code. That relaxed the cell's atoms again at its volume, to 0.003 eV/Å, and found its force constants by perturbation theory, at 500 eV and Γ. They were interpolated to 4×4×4 wavevectors, with the long-ranged forces of the Born charges. A mode's diffusivity sums its couplings to the others by the heat flux, and we gave that sum's delta function a Gaussian's standard deviation of 1.8 meV, which is four spacings of the lower half of the modes. The modes have Bose–Einstein statistics, and the structure is frozen at every temperature. Anharmonicity, the long free paths of sound waves, any electrons' heat and a film's interfaces are left out.", "known_error": "It usually reads low, and it failed its check on films. For about 55 bulk oxide glasses at room temperature, it gave a median 0.8 of the measured value, and 0.65 to 1.1 for eight in ten. About a quarter of those were measured as diffusivities, which we multiplied by our own heat capacities. For 19 oxide and nitride films the median was 0.8 too, but that range was 0.5 to 1.6, and it predicted the changes between one laboratory's films no better than assuming none. In–Zn and In–Ga–Zn oxides read 0.45 to 0.75, and no oxide of Hf or Zr could be checked. Other temperatures are nearly unchecked, and the cold values can be much lower still, as Si₃N₄'s was at 100 K.", "cautions": ["Some of these results are doubtful; see the notes after them."], "at_300_k_w_per_m_k": 1.33, "along_x_y_and_z_at_300_k_w_per_m_k": [1.24, 1.32, 1.42], "by_temperature_w_per_m_k": {"100 K": 0.49, "150 K": 0.794, "200 K": 1.03, "250 K": 1.2, "300 K": 1.33, "400 K": 1.51, "500 K": 1.61, "600 K": 1.68}, "notes_on_the_results": {"cautions": ["In this cell, halving or doubling the Gaussian changes the value at 100 K by 13%."]}}, "dielectric_response": {"method": "Perturbation theory in r²SCAN+rVV10 by our DFT code, on a shifted 2×2×2 mesh, with the ions' part from the harmonic modes at Γ. One soft mode can dominate that part in a cell.", "known_error": "These weren't themselves checked against measurements. In 356 oxide cells both constants were a median 2% above those of a method in VASP, whose static constant erred by about 25% against measured oxides. That one was 1.6 to 1.8 times too high for five of nine films with much La or Zr, and only 0.4 to 0.6 of the four highest measured constants, those of Nb₂O₅, SrTa₂O₆, LaLuO₃ and a bismuth borate.", "electronic_dielectric_constant": 3.63, "static_dielectric_constant": 8.33, "mean_born_charges_e": {"Al": 2.8, "N": -2.36, "O": -2.0, "Si": 3.24}}, "run_times": ["r²SCAN+rVV10 relaxation, perturbation theory with a field and Allen–Feldman sums in our DFT code (98 atoms): 367 s on 16 vCPUs (AMD EPYC)."]}